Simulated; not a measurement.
{"formula": "LuCo3", "space_group": "R-3m", "property": "relaxed structure and ground state", "method": {"name": "r²SCAN", "program": "ABINIT 10.8.3", "in_general": "The crystal is relaxed with density functional theory in ABINIT, a plane-wave PAW code, using r²SCAN, a meta-GGA functional, with spin. DFT starts from a learned potential's guess (PET-MAD or PET-OMat) where that lies near the starting structure, and from the starting structure too where the guess goes far. A few collinear magnetic orders are tried wherever a moment survives, and the relaxation keeps the starting symmetry unless such an order lowers it. All this is at 0 K, for perfectly ordered crystals, without zero-point energy, spin–orbit coupling, a Hubbard U or long-range dispersion forces. ABINIT's PAW files are the JTH set, which was made with PBE.", "caveats": ["In our tests r²SCAN made most magnetic metals' net moments too large, a few by over half. A weak moment can be several times too large, and even a large one may not be real.", "r²SCAN puts the magnetic metals Cr, Fe and Co too low in energy beside many of their compounds, so one that has been made can seem unstable, most of all where that element is among its competing phases. In our tests, the formation energies of CoSb, Co₂P, Zr₂Co, HfCo₂, FeGe, FeSi and Cr₃Si lay about 0.1 to 0.2 eV per atom above measured ones, but those of Pt's alloys with Cr or Fe (CrPt₃, FePt, FePt₃ and Fe₃Pt) lay about as far below."]}, "notes": ["r²SCAN puts the magnetic metals Cr, Fe and Co too low in energy beside many of their compounds, so one that has been made can seem unstable, most of all where that element is among its competing phases. In our tests, the formation energies of CoSb, Co₂P, Zr₂Co, HfCo₂, FeGe, FeSi and Cr₃Si lay about 0.1 to 0.2 eV per atom above measured ones, but those of Pt's alloys with Cr or Fe (CrPt₃, FePt, FePt₃ and Fe₃Pt) lay about as far below.", "In our tests r²SCAN made most magnetic metals' net moments too large, a few by over half. A weak moment can be several times too large, and even a large one may not be real."], "values": {"volume_Å3_per_atom": 14.14, "density_g_per_cm3": 10.33, "formation_energy_eV_per_atom": -0.152, "band_gap_eV": 0.0, "magnetic_order": "ferromagnetic", "net_spin_moment_μB_per_formula_unit": 4.27, "largest_atomic_spin_moment_μB": 1.86}, "structure": {"cell": {"a": 4.985, "c": 23.651}, "sites": [["Lu", "3a", 0, 0, 0], ["Lu", "6c", 0, 0, 0.1417], ["Co", "3b", 0, 0, 0.5], ["Co", "6c", 0, 0, 0.3308], ["Co", "18h", 0.1679, 0.8321, 0.2511]], "relaxed_in": "r²SCAN", "starting_structure": "a calculated one from the Materials Project", "before_relaxation": {"space_group": "R-3m", "cell": {"a": 4.92, "c": 24.166}, "sites": [["Lu", "3a", 0, 0, 0], ["Lu", "6c", 0, 0, 0.1397], ["Co", "3b", 0, 0, 0.5], ["Co", "6c", 0, 0, 0.3346], ["Co", "18h", 0.1652, 0.8348, 0.2514]]}}, "notes_on_the_results": {"notes": ["Relaxed LuCo₃: space group R-3m, 12 atoms in the primitive cell, 14.14 Å³ per atom, 10.33 g/cm³", "Neighbours: Lu1 has 18 Co (6 at 2.88 and 12 at 3.16 Å) and 2 Lu at 3.35 Å. Lu2 has 12 Co (6 at 2.86, 3 at 2.94 and 3 at 2.97 Å) and 4 Lu (3 at 3.11 and 1 at 3.35 Å). Co1 has 6 Co at 2.46 Å and 6 Lu at 2.94 Å [icosahedron]. Co2 has 9 Co (3 at 2.38, 3 at 2.46 and 3 at 2.88 Å) and 3 Lu at 2.88 Å. Co3 has 7 Co at 2.38 to 2.51 Å and 5 Lu (2 at 2.86, 1 at 2.97 and 2 at 3.16 Å) [icosahedron].", "Formation energy: −0.152 eV per atom, from hcp Lu (space group P6_3/mmc) and ferromagnetic fcc Co (space group Fm-3m, lower in r²SCAN than its usual form).", "Magnetism: undecided, since no order with opposed spins converged. The results here are for parallel spins, which make it ferromagnetic, with a net moment of 4.27 μB per formula unit (μ₀M = 0.880 T). The moments within atomic spheres, whose radii are about 0.4 of each atom's shortest bond and so grow with it, are Lu1 −0.22, Lu2 −0.25, Co1 1.80, Co2 1.86, Co3 1.70 μB. The opposed moments on Lu are too small to count in the order's name, and over 0.5 μB they would make it ferrimagnetic.", "No other order converged.", "Band gap (r²SCAN): none, so it is a metal. The density of states at the Fermi level, averaged over about 0.1 eV, is 1.01 per eV per atom. Its spin polarisation is 64%, in favour of the minority spin."]}, "run_times": {"this_calculation": ["ABINIT, r²SCAN single point, 5 runs (12 atoms): from 13 min (196 k-points, light settings) to 5.3 h (256 k-points, spin-polarised) on 16 vCPUs, summing to 14 h.", "The learned potential PET-OMat, finite-difference Hessian to precondition DFT's relaxation (12 atoms): 9 s on 4 vCPUs (AMD EPYC).", "ABINIT, r²SCAN relaxation (12 atoms, 108 k-points, spin-polarised, 5 steps): 4.1 h on 16 vCPUs (AMD EPYC).", "ABINIT, r²SCAN single point, unfinished, 7 runs (spin-polarised, light settings): from 8.0 h (12 atoms, 196 k-points) to 8.0 h (24 atoms, 98 k-points) on 16 vCPUs, summing to 56 h.", "ABINIT, r²SCAN single point with band energies (12 atoms, 256 k-points, bands at 98 k-points, spin-polarised): 2.0 h on 16 vCPUs (AMD EPYC).", "Together these used 1213 vCPU-hours."]}}